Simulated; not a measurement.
{"formula": "Fe2PaO4", "space_group": "C2/m", "property": "band gap", "method": {"name": "HSE06, without phonons or spin–orbit coupling", "program": "The DFT code, with its own PAW data", "known_error": "In our tests on 44 magnetic insulators of 3d metals, HSE06 missed the measured gap, mostly an edge of absorption, by 0.7 eV on average, and was usually too wide."}, "notes": ["Spin–orbit coupling, which is left out, splits the 5f bands of protactinium, and may change this gap markedly.", "HSE06 can hold up moments and open a false gap in a compound that is really a metal, as many with one d electron or a mixed valence are.", "HSE06 with spin–orbit coupling isn't set up here for magnets.", "The remaining notes are on the crystal's structure and ground state.", "Few compounds of Pa have been made, so a missing competing phase is likelier than usual.", "r²SCAN puts the filled 5f levels of protactinium too high and the empty ones too low, which can close a gap, and then makes its magnetic order unreliable.", "The ground state's two gaps alone don't show whether spin–orbit coupling has inverted the bands.", "r²SCAN+U can choose the wrong magnetic order, or give one to a crystal that really has none."], "caution": "The crystal's structure or ground state is in some doubt; see the notes after the results.", "structure": {"cell": {"a": 12.215, "b": 3.554, "c": 4.753, "beta": 108.36}, "sites": [["Fe", "4i", 0.2999, 0, 0.2978], ["Pa", "2a", 0, 0, 0], ["O", "4i", 0.1528, 0, 0.3774], ["O", "4i", 0.4343, 0, 0.176]], "relaxed_in": "r²SCAN+U (U = 2.5 eV on Fe)", "starting_structure": "a calculated one from the Alexandria database"}, "values": {"band_gap_eV": 0.35, "gap_type": null, "least_direct_gap_eV": null, "band_gap_with_spin_orbit_eV": null, "sizes_of_the_largest_moments_within_atomic_spheres_μB": {"Fe": 3.31}}, "ground_state": {"method": "r²SCAN+U", "program": "dft", "energy_above_hull_meV_per_atom": 178, "band_gap_eV": 0.0, "band_gap_with_spin_orbit_eV": 0.09, "magnetic_order": "ferromagnetic", "kind_of_order_is_decided_in_this_method": false}, "notes_on_the_results": {"notes": ["By itself the majority spin has a gap of 3.61 eV, and the minority spin one of 0.35.", "The band edges were sought over the whole zone, but the least direct gap wasn't.", "HSE06's state is the lowest that the DFT code found in a search among other orbitals, spin states and valences, in the ground state's cell and magnetic order.", "It lies 0.6 meV per atom below the state that HSE06 reaches without a search, which over the whole zone has no gap, or one under 0.05 eV.", "So the result hangs on a very small difference in energy.", "Its electrons have less symmetry than the structure, which wasn't relaxed in that state.", "A distortion would probably widen the gap.", "The search can miss a lower state, and doesn't try orders of the charges or orbitals that need a larger cell.", "The gap is from a k-mesh of 243 points, and is 17% wider on one of 576.", "The remaining notes are on the crystal's structure and ground state.", "The lowest calculated mixture of competing phases rests on the fitted energy of Fe, with which that metal's compounds are usually off by 0.1 eV for each of its atoms, and seldom by over 0.3. Alloys and other metal-rich compounds of Fe are left out in r²SCAN+U, and one of them might lower the mixture.", "The crystal comes out as a metal with its U, which suits insulators: a U favours moments, and an order of charges or orbitals that would open a gap can be missed."]}, "run_times": {"this_property": ["HSE06 single point (7 atoms, 243 k-points, spin-polarised): 52 s on 16 vCPUs (Intel Xeon).", "HSE06 search for a lower state of the electrons (7 atoms, 243 k-points, spin-polarised): 22 min on 16 vCPUs (Intel Xeon).", "HSE06 single point with a search for the band edges (7 atoms, 243 k-points, spin-polarised): 56 s on 16 vCPUs (Intel Xeon).", "HSE06 single point with a search for the band edges, on a denser k-mesh (7 atoms, 576 k-points, spin-polarised): 4.2 min on 16 vCPUs (Intel Xeon).", "HSE06 single point, repeated for the band edges of the state without a search (7 atoms, 243 k-points, spin-polarised): 84 s on 16 vCPUs (Intel Xeon).", "HSE06 single point for the band edges of the state without a search (7 atoms, 243 k-points, spin-polarised): 68 s on 16 vCPUs (Intel Xeon).", "Together these used 8.1 vCPU-hours."]}}